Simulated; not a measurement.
{"material": "amorphous Si₇₀Ca₂₄B₆ oxynitride with 68% N", "nominal_atomic_percent": {"B": 2.62, "Ca": 10.48, "N": 38.32, "O": 18.03, "Si": 30.55}, "how_its_cells_were_made": "The learned potential PET-MAD-S 1.6 cooled 6 melts of about 101 atoms (starting temperature 3900 to 4400 K) at 110 to 120 K/ps, with its pressure corrected to DFT's, to 45% of their starting temperature, and then to 300 K in a few ps. VASP, in r²SCAN+rVV10 without spin, then relaxed each glass's atoms and volume at 0 K. Springs kept the hot anions from pairing. So fast a quench leaves more disorder than a real glass has, and the composition may really crystallise or unmix.", "caution": "Some of these results are doubtful; see the notes after them.", "cell": "Number 4 of 6. One cell's values scatter about the glass's.", "atoms_in_the_cell": {"B": 2, "Ca": 10, "N": 38, "O": 18, "Si": 31}, "structure": {"method": "A learned potential's quench, last relaxed in r²SCAN+rVV10 by our DFT code.", "cubic_cell_side_angstrom": 10.693, "positions_angstrom": {"B": [[9.4, 3.88, 4.81], [9.66, 0.18, 0.38]], "Ca": [[0.22, 6.88, 4.82], [7.68, 5.79, 6.03], [2.73, 6.44, 2.63], [5.29, 4.66, 1.06], [3.92, 9.79, 3.26], [10.39, 4.56, 9.95], [1.43, 4.89, 6.84], [7.73, 2.1, 1.01], [7.26, 9.31, 1.23], [0.45, 9.95, 5.89]], "N": [[3.19, 3.99, 2.15], [7.09, 7.41, 4.51], [2.59, 2.39, 10.5], [6.12, 1.4, 4.86], [1.9, 7.74, 9.73], [3.24, 9.14, 1.2], [8.44, 1.19, 7.28], [4.87, 3.72, 9.51], [3.51, 6.1, 8.27], [9.24, 10.69, 1.6], [9.72, 8.42, 3.39], [1.33, 7.21, 6.79], [1.2, 10.41, 10.51], [5.58, 9.0, 10.18], [2.57, 9.28, 7.25], [2.22, 4.8, 10.18], [4.03, 6.6, 0.47], [5.49, 8.16, 2.26], [5.92, 2.54, 6.99], [3.75, 0.36, 9.19], [8.98, 4.4, 1.2], [7.07, 5.87, 10.47], [10.11, 3.32, 3.67], [0.52, 2.11, 6.05], [7.9, 9.27, 8.53], [3.45, 1.02, 6.36], [0.24, 5.93, 2.58], [6.75, 0.9, 9.75], [4.11, 3.34, 4.78], [1.3, 0.94, 8.34], [9.2, 8.27, 6.08], [8.55, 3.05, 5.67], [6.23, 7.08, 7.96], [2.66, 3.25, 7.71], [9.48, 0.52, 9.74], [5.42, 9.96, 7.76], [10.66, 0.4, 3.99], [10.62, 9.07, 8.28]], "O": [[1.88, 2.18, 3.7], [5.18, 5.27, 6.27], [10.09, 3.53, 8.05], [9.7, 5.12, 5.3], [4.26, 7.6, 6.1], [0.69, 8.28, 1.38], [4.21, 1.43, 3.02], [8.92, 7.22, 1.13], [6.3, 2.99, 2.44], [0.61, 3.49, 1.26], [2.3, 8.47, 4.53], [4.87, 5.9, 3.72], [2.65, 5.57, 4.97], [6.45, 0.44, 2.17], [6.98, 5.83, 2.37], [7.18, 4.6, 8.12], [8.12, 10.06, 4.11], [8.81, 6.72, 8.34]], "Si": [[1.98, 1.89, 7.06], [10.24, 7.4, 2.1], [4.18, 5.03, 4.95], [4.59, 8.17, 0.78], [1.48, 8.21, 8.14], [3.01, 6.36, 9.85], [2.68, 8.0, 6.03], [8.34, 8.48, 4.62], [4.72, 6.54, 7.28], [5.89, 3.6, 8.27], [7.3, 1.92, 6.07], [10.3, 4.36, 2.28], [9.1, 8.32, 7.75], [3.31, 2.81, 3.34], [8.01, 0.34, 8.75], [3.18, 3.57, 9.26], [6.25, 8.69, 8.54], [2.18, 3.66, 0.85], [1.82, 8.89, 0.38], [0.23, 10.55, 9.08], [0.39, 1.97, 4.25], [5.36, 10.65, 9.5], [2.3, 0.91, 9.83], [5.89, 1.59, 3.12], [4.75, 2.07, 5.79], [6.12, 6.94, 3.24], [8.03, 5.8, 1.11], [3.79, 10.44, 7.54], [9.54, 10.18, 3.22], [9.67, 2.47, 6.93], [7.33, 6.1, 8.9]]}}, "density": {"method": "The volume that VASP's r²SCAN+rVV10 gave after the learned potential's quench.", "known_error": "It was 4% from the measured density (root mean square) in 45 oxide glasses and dense films.", "g_per_cm3": 2.87}, "thermal_conductivity": {"method": "Calculated by the harmonic theory of Allen and Feldman, in r²SCAN+rVV10 without spin, by our plane-wave PAW DFT code. That relaxed the cell's atoms again at its volume, to 0.003 eV/Å, and found its force constants by perturbation theory, at 500 eV and Γ. They were interpolated to 4×4×4 wavevectors, with the long-ranged forces of the Born charges. A mode's diffusivity sums its couplings to the others by the heat flux, and we gave that sum's delta function a Gaussian's standard deviation of 1.6 meV, which is four spacings of the lower half of the modes. The modes have Bose–Einstein statistics, and the structure is frozen at every temperature. Anharmonicity, the long free paths of sound waves, any electrons' heat and a film's interfaces are left out.", "known_error": "It usually reads low, and it failed its check on films. For about 55 bulk oxide glasses at room temperature, it gave a median 0.8 of the measured value, and 0.65 to 1.1 for eight in ten. About a quarter of those were measured as diffusivities, which we multiplied by our own heat capacities. For 19 oxide and nitride films the median was 0.8 too, but that range was 0.5 to 1.6, and it predicted the changes between one laboratory's films no better than assuming none. In–Zn and In–Ga–Zn oxides read 0.45 to 0.75, and no oxide of Hf or Zr could be checked. Other temperatures are nearly unchecked, and the cold values can be much lower still, as Si₃N₄'s was at 100 K.", "cautions": ["Some of these results are doubtful; see the notes after them."], "at_300_k_w_per_m_k": 1.08, "along_x_y_and_z_at_300_k_w_per_m_k": [1.21, 0.935, 1.09], "by_temperature_w_per_m_k": {"100 K": 0.465, "150 K": 0.697, "200 K": 0.866, "250 K": 0.989, "300 K": 1.08, "400 K": 1.2, "500 K": 1.27, "600 K": 1.32}, "notes_on_the_results": {"cautions": ["In this cell, some interpolated modes away from Γ are imaginary, and are left out."]}}, "dielectric_response": {"method": "Perturbation theory in r²SCAN+rVV10 by our DFT code, on a shifted 2×2×2 mesh, with the ions' part from the harmonic modes at Γ. One soft mode can dominate that part in a cell.", "known_error": "These weren't themselves checked against measurements. In 356 oxide cells both constants were a median 2% above those of a method in VASP, whose static constant erred by about 25% against measured oxides. That one was 1.6 to 1.8 times too high for five of nine films with much La or Zr, and only 0.4 to 0.6 of the four highest measured constants, those of Nb₂O₅, SrTa₂O₆, LaLuO₃ and a bismuth borate.", "electronic_dielectric_constant": 3.55, "static_dielectric_constant": 11.4, "mean_born_charges_e": {"B": 2.09, "Ca": 2.42, "N": -2.37, "O": -1.99, "Si": 3.14}}, "notes_on_the_results": {"caution": ["In this cell, as last relaxed in r²SCAN+rVV10 by our DFT code, boron has only two neighbours within 2 Å at 1 of 2 sites. The learned potential's fast quench often leaves such atoms, which a real glass needn't have. In r²SCAN+rVV10, cells with them typically have a harmonic mode at 1,800 to 2,100 cm⁻¹, which cells without them lack."]}, "run_times": ["r²SCAN+rVV10 relaxation, perturbation theory with a field and Allen–Feldman sums in our DFT code (99 atoms): 398 s on 16 vCPUs (AMD EPYC)."]}